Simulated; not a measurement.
{"series": "Grain boundaries in Pt (fcc): symmetric tilt about [001]", "what_changes": "the tilt angle, which is 0° on (100)", "about": "These values are gathered from the members' own records, and the series may have further members that aren't given here. A pair of members is compared in the methods that have both. The methods disagree on it if two put it in opposite orders, each by more than any stated margin, and it's otherwise too close to tell if one is within that margin. Signs are counted likewise. A percentage is null where the mean size is within the margin. Agreement between methods doesn't show that they're right.", "quantities": [{"quantity": "the boundary's energy, in J/m²", "methods_and_checks": ["DFT at 0 K in the DFT code, on the lowest form that a search with potentials found, but for any that was set aside. The parted faces keep the boundary's repeat, with no larger reconstruction, and may keep part of the boundary. This sort missed its lab check, of clean boundaries in metals. The median of three of our higher-energy boundaries stood for a polycrystal. The energies were measured hot, and ours are at 0 K. Works of separation are unchecked."]}, {"quantity": "the work of separation, in J/m²", "methods_and_checks": ["DFT at 0 K in the DFT code, on the lowest form that a search with potentials found, but for any that was set aside. The parted faces keep the boundary's repeat, with no larger reconstruction, and may keep part of the boundary. This sort missed its lab check, of clean boundaries in metals. The median of three of our higher-energy boundaries stood for a polycrystal. The energies were measured hot, and ours are at 0 K. Works of separation are unchecked."], "members": [{"member": "18.9°, Σ37 (610)[001] symmetric tilt boundary"}, {"member": "22.6°, Σ13 (510)[001] symmetric tilt boundary"}, {"member": "28.1°, Σ17 (410)[001] symmetric tilt boundary"}, {"member": "36.9°, Σ5 (310)[001] symmetric tilt boundary"}, {"member": "43.6°, Σ29 (520)[001] symmetric tilt boundary"}, {"member": "53.1°, Σ5 (210)[001] symmetric tilt boundary"}, {"member": "61.9°, Σ17 (530)[001] symmetric tilt boundary"}, {"member": "67.4°, Σ13 (320)[001] symmetric tilt boundary"}, {"member": "73.7°, Σ25 (430)[001] symmetric tilt boundary"}, {"member": "77.3°, Σ41 (540)[001] symmetric tilt boundary"}]}, {"quantity": "the excess volume, in Å³/Å²", "methods_and_checks": ["DFT at 0 K in the DFT code, on the lowest form that a search with potentials found, but for any that was set aside. The parted faces keep the boundary's repeat, with no larger reconstruction, and may keep part of the boundary. This sort missed its lab check, of clean boundaries in metals. The median of three of our higher-energy boundaries stood for a polycrystal. The energies were measured hot, and ours are at 0 K. Works of separation are unchecked."], "members": [{"member": "18.9°, Σ37 (610)[001] symmetric tilt boundary"}, {"member": "22.6°, Σ13 (510)[001] symmetric tilt boundary"}, {"member": "28.1°, Σ17 (410)[001] symmetric tilt boundary"}, {"member": "36.9°, Σ5 (310)[001] symmetric tilt boundary"}, {"member": "43.6°, Σ29 (520)[001] symmetric tilt boundary"}, {"member": "53.1°, Σ5 (210)[001] symmetric tilt boundary"}, {"member": "61.9°, Σ17 (530)[001] symmetric tilt boundary"}, {"member": "67.4°, Σ13 (320)[001] symmetric tilt boundary"}, {"member": "73.7°, Σ25 (430)[001] symmetric tilt boundary"}, {"member": "77.3°, Σ41 (540)[001] symmetric tilt boundary"}]}]}